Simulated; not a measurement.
{"material": "amorphous Ge₃₀Te₅₇Se₁₃", "nominal_atomic_percent": {"Ge": 30.0, "Se": 13.0, "Te": 57.0}, "how_its_cells_were_made": "A learned potential (a NEP) cooled 6 melts of about 100 atoms (starting temperature 1200 K) at 0.7 K/ps, under 0.3 GPa, and another, PET-MAD, annealed them. VASP, in r²SCAN+rVV10 without spin, then relaxed each glass's atoms and volume at 0 K. The melts were cooled under a load, which was chosen to bring six trial glasses near their measured densities. So fast a quench leaves more disorder than a real glass has, and the composition may really crystallise or unmix.", "cell": "Number 1 of 6. One cell's values scatter about the glass's.", "atoms_in_the_cell": {"Ge": 30, "Se": 13, "Te": 57}, "structure": {"method": "A learned potential's quench, last relaxed in r²SCAN+rVV10 by our DFT code.", "cubic_cell_side_angstrom": 14.929, "positions_angstrom": {"Ge": [[0.44, 1.57, 5.09], [0.54, 8.35, 0.62], [11.55, 13.3, 9.01], [3.99, 7.56, 3.03], [5.33, 0.84, 12.01], [7.1, 3.79, 5.93], [10.62, 1.72, 11.27], [4.69, 7.31, 14.63], [3.21, 9.25, 4.58], [6.7, 1.52, 3.01], [14.53, 13.63, 13.09], [13.91, 13.2, 3.75], [3.67, 3.5, 4.37], [3.52, 12.65, 9.6], [7.97, 12.99, 3.08], [9.99, 0.51, 1.03], [10.23, 7.91, 7.42], [1.65, 13.84, 6.36], [10.87, 7.08, 4.29], [10.3, 3.24, 3.87], [5.18, 10.89, 1.43], [9.26, 4.56, 9.06], [1.68, 9.79, 8.17], [2.71, 6.19, 6.83], [3.52, 3.89, 13.25], [7.19, 13.44, 9.5], [6.7, 13.85, 14.15], [12.13, 9.96, 1.87], [8.99, 11.65, 6.78], [0.11, 5.52, 13.08]], "Se": [[11.29, 12.41, 6.83], [6.62, 0.73, 9.88], [0.07, 12.2, 5.68], [2.24, 0.15, 4.41], [11.93, 4.98, 4.44], [7.55, 13.52, 7.16], [13.77, 7.2, 14.27], [14.34, 9.34, 2.5], [2.15, 10.95, 10.38], [8.87, 3.31, 11.07], [5.67, 11.79, 10.24], [4.96, 3.26, 11.48], [3.69, 13.01, 7.23]], "Te": [[10.48, 7.94, 1.8], [9.33, 0.25, 3.78], [2.83, 14.89, 10.86], [8.59, 6.95, 5.64], [10.91, 3.16, 1.21], [13.96, 0.2, 11.09], [5.21, 1.85, 5.8], [12.4, 2.49, 13.01], [5.62, 4.34, 8.1], [9.06, 4.91, 14.87], [13.0, 9.76, 8.83], [0.47, 13.14, 1.64], [9.17, 2.76, 7.13], [8.71, 9.84, 8.63], [13.76, 0.03, 0.23], [6.23, 8.09, 1.86], [11.65, 11.56, 14.75], [1.08, 4.0, 4.62], [2.1, 6.48, 1.57], [2.55, 6.21, 12.42], [5.13, 4.34, 0.41], [13.48, 11.21, 12.76], [8.18, 12.05, 0.68], [9.49, 12.46, 10.7], [4.4, 9.94, 13.84], [4.76, 5.85, 4.84], [2.21, 2.82, 8.69], [13.06, 0.75, 4.24], [11.63, 11.92, 3.6], [0.71, 5.28, 8.84], [10.52, 5.88, 12.69], [2.72, 10.95, 2.74], [10.47, 8.56, 13.15], [11.28, 6.25, 9.2], [4.01, 2.38, 1.99], [7.27, 6.24, 9.13], [4.42, 13.69, 0.79], [9.85, 14.52, 12.57], [12.26, 8.62, 5.95], [6.65, 6.73, 12.83], [2.3, 13.25, 13.1], [0.39, 0.93, 7.73], [0.12, 8.21, 9.78], [5.23, 9.55, 6.27], [1.57, 10.14, 13.87], [7.86, 4.27, 3.32], [8.32, 10.74, 4.42], [14.05, 12.7, 9.59], [1.18, 7.97, 5.49], [0.14, 3.83, 0.12], [7.51, 1.3, 0.26], [3.97, 8.19, 8.32], [13.95, 4.29, 11.01], [7.86, 9.12, 12.26], [5.46, 13.77, 3.39], [11.45, 1.0, 8.89], [1.71, 2.04, 13.73]]}}, "density": {"method": "The volume that VASP's r²SCAN+rVV10 gave after the learned potential's quench.", "known_error": "It was about 4% under the measured density in 32 chalcogenide glasses and films.", "g_per_cm3": 5.23}, "thermal_conductivity": {"method": "Calculated by the harmonic theory of Allen and Feldman, in r²SCAN+rVV10 without spin, by our plane-wave PAW DFT code. That relaxed the cell's atoms again at its volume, to 0.003 eV/Å, and found its force constants by perturbation theory, at 300 eV and Γ. They were interpolated to 4×4×4 wavevectors. The long-ranged forces of the Born charges are left out in this cell, where the filled and empty levels at that k-point, which may be a defect's, lie within 0.5 eV, and the levels there are smeared by 0.05 eV. A mode's diffusivity sums its couplings to the others by the heat flux, and we gave that sum's delta function a Gaussian's standard deviation of 0.3 meV, which is four spacings of the lower half of the modes. The modes have Bose–Einstein statistics, and the structure is frozen at every temperature. Anharmonicity, the long free paths of sound waves, any electrons' heat and a film's interfaces are left out.", "known_error": "It usually reads low, and it failed its check on changes. For about 35 chalcogenide glasses and films at room temperature, it gave a median of about 0.75 of the measured value, and 0.6 to 1.15 for eight in ten. Most bulk selenides read about 0.7, as did Ge₂Sb₂Te₅, the best-measured film, while one laboratory's films and two Te-rich glasses mostly read high. It followed the changes among bulk Ge–Ga–Se glasses, but among like tellurides it did worse than assuming none. Other temperatures are unchecked, and many such glasses soften or crystallise below 600 K.", "at_300_k_w_per_m_k": 0.138, "along_x_y_and_z_at_300_k_w_per_m_k": [0.124, 0.154, 0.137], "by_temperature_w_per_m_k": {"100 K": 0.13, "150 K": 0.135, "200 K": 0.137, "250 K": 0.137, "300 K": 0.138, "400 K": 0.138, "500 K": 0.139, "600 K": 0.139}}, "run_times": ["r²SCAN+rVV10 relaxation, perturbation theory and Allen–Feldman sums in our DFT code (100 atoms): 3,225 s on 16 vCPUs (AMD EPYC)."]}